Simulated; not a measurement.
{"conductor": "MoSi2 (C11b)", "grain_boundary": "asymmetric 60° boundary (-9 3 4)/(-5 -1 20)", "guest": "F", "series": ["3.32 guests per nm² at the asymmetric 60° boundary (-9 3 4)/(-5 -1 20) of MoSi2 (C11b)"], "method_of_the_energies": "Plane-wave PAW DFT in our DFT code, at 0 K, without vibrations or spin–orbit coupling. The periodic cell has 305 atoms, and two boundaries about 17 Å apart, which an inversion makes alike. r²SCAN relaxed its atoms (to 0.015 eV/Å, on a coarser mesh, and without the program's test for saddles) and its third vector. The energies are single points on a mesh of 16 k-points in the whole zone, in a single layer along the normal, with a Gaussian smearing of 0.15 eV extrapolated to none, and with the search for lower electronic states on. Those in PBEsol and RPBE are on r²SCAN's structures, scaled evenly to each method's own bulk volume. The plane waves fade out smoothly around 570 eV in r²SCAN, 510 eV in PBEsol and 510 eV in RPBE. The segregation energy is the mean cost of moving a guest to the boundary from the perfect crystal, so a negative one favours the boundary. In the perfect crystal the guest is taken as an added atom, and has the lowest of 3 forms that r²SCAN relaxed, in holes that a learned potential proposed. That cell is fixed, and has 288 sites and 36 k-points. Any of the host's formula units that are gained or lost count at the bulk's energy. The clean boundary has the same cutoffs and k-points.", "method_of_the_resistance": "Landauer transmission at zero bias between two semi-infinite perfect crystals, from plane-wave PAW DFT in our DFT code, in r²SCAN, PBEsol and LAK (the meta-GGA of Lebeda, Aschebrock and Kümmel), all on one structure. The junction's potential comes from a slab of 514 atoms, with about 20 Å or more of each crystal, k-points that span 38 Å or more, a Gaussian smearing of 0.1 eV and no search for lower electronic states. Each crystal's potential comes from a bulk run of its own. The plane waves fade out smoothly around 570 eV in r²SCAN, 510 eV in PBEsol and 570 eV in LAK. The conductance per area, G, is averaged over the electrons' energies at 300 K, with the atoms at rest, and is summed over 114 inequivalent k-points in r²SCAN, on a fixed mesh of 16×14. With G₁ and G₂ the perfect crystals' ballistic conductances, the specific resistance is 1/G − (1/G₁ + 1/G₂)/2, a formula that takes the arriving electrons' directions to be randomised. 1 fΩ m² is 10⁻¹⁵ Ω m². The junction is one boundary of the periodic cell, cut midway to the next on each side, and not relaxed again. The program's second, refined self-consistent run was left out.", "structure_found_by": "The clean boundary is the lowest that r²SCAN relaxed after a search on learned potentials. Each of its repeats was given 4 guests. 4 independent searches, and one more from their best, made 5,079 trials on the learned PET-MAD-XS, many with annealing, that varied the guests' places and the host's atoms. The learned PET-MAD ranked the best, and another learned potential annealed the lowest again. r²SCAN relaxed 26 candidates, and this is the lowest that ended soundly, as the relaxation's mesh ranked them. No larger repeat was tried, and the search kept the boundary to a layer about 10 Å thick. The host could rebuild, so the added resistance includes any change of the host's own form, and the segregation energy any gain that the clean boundary's search had missed.", "tests": "For three lone O and C atoms at such boundaries in Ru and Cu, finer meshes at the boundary changed the segregation energy by at most 0.025 eV (2.5%). A finer sum over k-points, with 15 Å of each crystal in place of 11, changed the added resistance by at most 3% of itself. Thicker grains weren't tested with a guest. Without one, grains about 1.7 times as thick changed the resistance by 7% in MoSi2, by 4% in Cu and by under 2% in seven other conductors. On 15 ordered grain boundaries in 11 conductors, 25 Å of each crystal in the slab changed the resistance by at most 0.5%. As a second code, SIESTA with TBtrans repeated 21 of our smaller general boundaries and faults in PBEsol, on the same structures and by the same formula. Of those, 9 had guests, and all were drawn at random. Our DFT code's whole resistance differed from SIESTA's by a median 0.9%, and by at most 19%.", "lab_check": "We found no usable measurement of what a known amount of an impurity adds to a boundary's resistance. On elemental metals' clean boundaries this method missed its lab check, as in earlier studies, since real polycrystals resisted up to several times as much. These energies haven't been compared with measurements.", "geometry": {"chosen": "At random, from the boundaries with unlike planes on the two sides that fit a small periodic cell, are turned by over 15° and lie over 10° from a symmetric one. It stands for a general boundary, but isn't a draw from a real film's.", "lower grain": {"plane": "(-9 3 4)", "along_x": "[-1 -3 0]"}, "upper grain": {"plane": "(-5 -1 20)", "along_x": "[-3 -5 -1]"}, "disorientation_deg": 60, "that_smallest_equivalent_rotation's_axis_from_the_boundary's_normal_deg": 64, "largest_strain_of_either_grain_in_the_plane_percent": 0.14, "r²SCAN_lattice_constants_A": [3.202, 3.202, 7.818]}, "doubts": ["Some of these results are doubtful; see the notes after them."], "guests_per_nm2": 3.32, "resistance": {"r²SCAN": {"specific_resistance_fOhm_m2": 58.3, "conductance_per_fOhm_m2": 0.01512, "perfect_crystal's_ballistic_conductance_per_fOhm_m2": {"lower grain": 0.117, "upper grain": 0.138}, "percent_of_channels_reflected": {"lower grain": 87.1, "upper grain": 89.1}, "percent_that_must_reflect_for_want_of_a_channel_at_the_same_wavevector_of_this_cell": {"lower grain": 25.0, "upper grain": 36.0}, "change_in_the_resistance_on_every_other_k_point_percent": -4.9}, "PBEsol": {"specific_resistance_fOhm_m2": 52.6, "conductance_per_fOhm_m2": 0.01676, "perfect_crystal's_ballistic_conductance_per_fOhm_m2": {"lower grain": 0.129, "upper grain": 0.157}, "percent_of_channels_reflected": {"lower grain": 87.0, "upper grain": 89.3}, "percent_that_must_reflect_for_want_of_a_channel_at_the_same_wavevector_of_this_cell": {"lower grain": 18.0, "upper grain": 32.0}, "change_in_the_resistance_on_every_other_k_point_percent": -9.4}, "LAK": {"specific_resistance_fOhm_m2": 71.2, "conductance_per_fOhm_m2": 0.01249, "perfect_crystal's_ballistic_conductance_per_fOhm_m2": {"lower grain": 0.105, "upper grain": 0.121}, "percent_of_channels_reflected": {"lower grain": 88.2, "upper grain": 89.7}, "percent_that_must_reflect_for_want_of_a_channel_at_the_same_wavevector_of_this_cell": {"lower grain": 34.0, "upper grain": 42.0}, "change_in_the_resistance_on_every_other_k_point_percent": 5.9}}, "its_range_across_methods_as_percent_of_their_mean": 30.7, "resistivity_that_one_such_boundary_across_a_line_every_10_nm_would_add_uOhm_cm": {"r²SCAN": 583, "PBEsol": 526, "LAK": 712}, "the_clean_boundary": {"r²SCAN_energy_J_m2": 1.73, "specific_resistance_fOhm_m2": {"r²SCAN": 21.0, "PBEsol": 18.4, "LAK": 26.2}}, "added_resistance": {"fOhm_m2": {"r²SCAN": 37.2, "PBEsol": 34.1, "LAK": 45.0}, "as_percent_of_the_clean": {"r²SCAN": 177.1, "PBEsol": 185.1, "LAK": 172.1}, "agreement": "Every method has the resistance rise.", "fOhm_m2_on_every_other_k_point": {"r²SCAN": 34.2, "PBEsol": 29.9, "LAK": 46.1}}, "the_boundary": {"about": "In r²SCAN, against the perfect crystal with as many atoms. An atom is disturbed if its dozen or so nearest neighbours lie, as a root mean square, over 0.26 Å from their places on either side, where one of the wrong element counts as missing. Those counts, the distances and the holes are of the host's atoms alone. A guest's neighbours reach to 1.25 times its shortest bond to another element, allowing for the atoms' sizes.", "guests": [{"height_over_the_boundary's_plane_A": -0.1, "neighbours_A": [["Si", 1.73], ["Mo", 2.07]], "Voronoi_volume_A3": 11.8, "Bader_charge_e": -0.87}, {"height_over_the_boundary's_plane_A": 0.4, "neighbours_A": [["Si", 1.63], ["Mo", 2.1]], "Voronoi_volume_A3": 12.2, "Bader_charge_e": -0.89}, {"height_over_the_boundary's_plane_A": -0.2, "neighbours_A": [["Si", 1.63]], "Voronoi_volume_A3": 13.5, "Bader_charge_e": -0.92}, {"height_over_the_boundary's_plane_A": 1.6, "neighbours_A": [["Si", 1.63]], "Voronoi_volume_A3": 13.3, "Bader_charge_e": -0.93}], "the_guest_in_the_bulk": {"sort": "an added atom", "neighbours_A": [["Si", 1.57], ["Mo", 1.97]], "Voronoi_volume_A3": 10.7, "Bader_charge_e": -0.98}, "with_the_guests": {"repeat's_area_A2": 120.6, "excess_volume_A3_per_A2": 0.6, "disturbed_atoms_per_nm2": 39.0, "thickness_of_their_layer_A": 7.0, "change_in_pairs_within_2.92_A_per_nm2": {"Si–Si": -5.8, "Si–Mo": -14.9, "Mo–Mo": 0.8}, "shortest_distances_A": {"Si–Si": {"here": 2.39, "in_the_bulk": 2.58}, "Si–Mo": {"here": 2.27, "in_the_bulk": 2.6}, "Mo–Mo": {"here": 2.79, "in_the_bulk": 3.2}}, "roomiest_hole's_distance_to_its_atoms_A": {"here": 2.68, "in_the_bulk": 1.73}}, "clean": {"repeat's_area_A2": 120.6, "excess_volume_A3_per_A2": 0.3, "disturbed_atoms_per_nm2": 37.3, "thickness_of_their_layer_A": 6.8, "change_in_pairs_within_2.92_A_per_nm2": {"Si–Si": -2.5, "Si–Mo": -14.9, "Mo–Mo": 0.8}, "shortest_distances_A": {"Si–Si": {"here": 2.27, "in_the_bulk": 2.58}, "Si–Mo": {"here": 2.43, "in_the_bulk": 2.6}, "Mo–Mo": {"here": 2.59, "in_the_bulk": 3.2}}, "roomiest_hole's_distance_to_its_atoms_A": {"here": 2.07, "in_the_bulk": 1.73}}}, "structure": {"repeat_in_the_plane_A": [[10.1225, 0.0, 0.0], [1.0175, 11.9165, 0.0]], "lower_crystal": {"fills_the_heights_below_A": 0.0, "vectors_A": [[10.1225, 0.0, 0.0], [1.0175, 11.9165, 0.0], [2.0227, -4.0297, 0.3325]], "atoms_A": [["Mo", -2.031, -13.759, -0.831], ["Si", -2.029, -11.172, -0.385], ["Si", -2.028, -8.631, 0.053]]}, "atoms_between_A": [["Si", 9.105, 3.29, 0.057], ["Mo", 7.085, 9.902, 0.166], ["Si", 4.055, 4.603, 0.281], ["Si", 2.036, 11.173, 0.38], ["Mo", 9.111, 5.872, 0.502], ["Si", 6.068, 0.57, 0.619], ["Si", 4.053, 7.145, 0.724], ["Mo", 1.019, 1.846, 0.818], ["Si", 9.106, 8.456, 0.955], ["Si", 6.069, 3.118, 1.057], ["Mo", 4.06, 9.727, 1.175], ["Si", 1.025, 4.431, 1.264], ["Si", 9.105, 11.002, 1.385], ["Mo", 6.071, 5.701, 1.496], ["Si", 3.045, 0.397, 1.61], ["Si", 1.026, 6.974, 1.714], ["Mo", 8.094, 1.676, 1.808], ["Si", 6.072, 8.284, 1.957], ["Si", 3.044, 2.947, 2.048], ["Mo", 1.024, 9.559, 2.143], ["Si", 8.093, 4.26, 2.277], ["Si", 6.074, 10.82, 2.404], ["Mo", 3.038, 5.535, 2.492], ["Si", 0.013, 0.231, 2.571], ["Si", 8.093, 6.803, 2.722], ["Mo", 5.061, 1.492, 2.841], ["Si", 3.04, 8.108, 2.972], ["Si", 10.141, 2.779, 3.015], ["Mo", 8.09, 9.389, 3.15], ["Si", 5.043, 4.089, 3.307], ["Si", 3.049, 10.653, 3.375], ["Mo", 10.144, 5.352, 3.466], ["Si", 7.07, 0.045, 3.607], ["Si", 5.053, 6.632, 3.736], ["Mo", 2.03, 1.33, 3.804], ["Si", 10.14, 7.948, 3.922], ["Si", 7.076, 2.605, 4.024], ["Mo", 5.06, 9.204, 4.199], ["Si", 2.035, 3.929, 4.277], ["Si", 10.154, 10.507, 4.309], ["Mo", 7.076, 5.186, 4.473], ["Si", 5.054, 11.789, 4.626], ["Mo", 9.114, 1.168, 4.733], ["Si", 2.04, 6.461, 4.788], ["Si", 7.053, 7.765, 4.962], ["Si", 4.021, 2.435, 5.069], ["Mo", 2.019, 9.051, 5.141], ["Si", 9.112, 3.733, 5.225], ["Mo", 4.056, 4.99, 5.469], ["Si", 7.104, 10.31, 5.505], ["Si", 2.046, 11.618, 5.553], ["Si", 9.162, 6.288, 5.585], ["Mo", 6.054, 0.972, 5.83], ["Si", 1.024, 2.312, 5.999], ["Mo", 9.155, 8.896, 6.019], ["Si", 4.004, 7.561, 6.067], ["Si", 6.025, 3.55, 6.266], ["Si", 4.0, 10.098, 6.411], ["Si", 9.186, 11.472, 6.458], ["Mo", 0.975, 4.843, 6.506], ["Si", 5.965, 6.091, 6.788], ["Mo", 3.012, 0.857, 6.842], ["Si", 8.113, 2.013, 6.898], ["Si", 0.991, 7.47, 7.038], ["Mo", 6.037, 8.669, 7.231], ["Si", 3.025, 3.484, 7.287], ["Mo", 8.107, 4.673, 7.314], ["Si", 0.948, 10.043, 7.424], ["Si", 8.261, 7.368, 7.523], ["Mo", 0.067, 0.723, 7.59], ["Si", 5.924, 11.268, 7.595], ["Si", 5.055, 1.858, 8.106], ["Mo", 2.992, 8.518, 8.152], ["Si", 10.013, 3.206, 8.224], ["Si", 2.505, 5.854, 8.482], ["Si", 2.989, 11.103, 8.501], ["Mo", 4.936, 4.408, 8.634], ["Si", 10.019, 5.739, 8.797], ["F", 8.14, 11.19, 8.81], ["Si", 7.22, 3.192, 8.837], ["F", 10.26, 10.175, 8.95], ["Si", 1.882, 1.583, 9.135], ["Si", 4.708, 6.985, 9.136], ["Mo", 7.123, 6.399, 9.267], ["Mo", 9.763, 8.205, 9.334], ["F", 9.134, 0.546, 9.401], ["Si", 7.274, 8.818, 9.517], ["Si", 4.776, 9.659, 9.532], ["Mo", 3.862, 0.254, 9.935], ["Si", 7.327, 11.629, 10.155], ["Si", 3.725, 2.888, 10.401], ["Si", 8.616, 1.564, 10.567], ["Mo", 6.142, 2.191, 10.571], ["Mo", 8.775, 4.064, 10.586], ["Si", 1.119, 3.375, 10.63], ["F", 1.567, 10.889, 10.65], ["Si", 3.633, 5.43, 10.844], ["Si", 6.191, 4.742, 10.872], ["Mo", 1.133, 5.988, 11.004], ["Si", 8.755, 6.705, 11.139], ["Si", 6.187, 7.372, 11.305], ["Mo", 3.69, 7.989, 11.382], ["Si", 1.19, 8.44, 11.385], ["Si", 8.823, 9.382, 11.53], ["Mo", 6.229, 9.945, 11.679], ["Si", 3.808, 10.56, 11.785], ["Si", 0.965, 11.373, 12.081], ["Si", 2.551, 1.212, 12.136], ["Si", 5.112, 0.577, 12.229], ["Mo", 8.664, 11.89, 12.234], ["Mo", 10.199, 1.936, 12.473], ["Si", 7.668, 2.55, 12.598], ["Si", 5.133, 3.174, 12.654], ["Mo", 2.657, 3.794, 12.678], ["Si", 10.26, 4.482, 12.772], ["Si", 7.71, 5.11, 12.954], ["Mo", 5.178, 5.731, 13.06], ["Si", 2.661, 6.369, 13.101], ["Si", 10.251, 7.024, 13.244], ["Mo", 7.733, 7.672, 13.38], ["Si", 5.168, 8.308, 13.443], ["Si", 2.628, 8.963, 13.525], ["Mo", 10.269, 9.59, 13.699], ["Si", 7.705, 10.203, 13.831], ["Si", 5.168, 10.872, 13.953], ["Mo", 2.642, 11.526, 14.005], ["Si", 9.21, 0.271, 14.246], ["Si", 6.665, 0.899, 14.335], ["Mo", 4.133, 1.53, 14.397], ["Si", 1.652, 2.181, 14.478], ["Si", 9.232, 2.848, 14.639], ["Mo", 6.684, 3.488, 14.745], ["Si", 4.154, 4.106, 14.812], ["Si", 1.627, 4.76, 14.928], ["Mo", 9.226, 5.398, 15.035], ["Si", 6.691, 6.049, 15.132], ["Si", 4.147, 6.691, 15.26], ["Mo", 1.635, 7.321, 15.363], ["Si", 9.241, 7.96, 15.456], ["Si", 6.686, 8.606, 15.598], ["Mo", 4.164, 9.259, 15.702], ["Si", 1.648, 9.89, 15.784], ["Si", 9.221, 10.537, 15.946], ["Mo", 6.681, 11.176, 16.061], ["Si", 4.164, 11.822, 16.143], ["Si", 0.625, 0.568, 16.286], ["Mo", 8.203, 1.206, 16.411], ["Si", 5.663, 1.838, 16.489], ["Si", 3.138, 2.491, 16.623], ["Mo", 0.62, 3.13, 16.717], ["Si", 8.213, 3.77, 16.82], ["Si", 5.663, 4.417, 16.956], ["Mo", 3.146, 5.056, 17.041]], "upper_crystal": {"fills_the_heights_above_A": 17.089, "vectors_A": [[10.1225, 0.0, 0.0], [1.0175, 11.9165, 0.0], [2.5322, 1.9283, 0.3319]], "atoms_A": [["Mo", 2.128, -6.86, 17.041], ["Si", 1.115, -5.916, 19.266], ["Si", 0.12, -4.988, 21.453]]}}, "notes_on_the_results": {"doubts": ["The host has changed its form, which the added resistance includes. With the guests taken out again, r²SCAN relaxes it to 2.80 eV a repeat above the clean form, where it has 30.0 fΩ m² against the clean form's 21.0.", "The segregation energy counts from the guest as an added atom in the bulk. ", "This crystal has few states at its Fermi level, so a defect's energy settles slowly with the cell. Neither the bulk's cell nor the boundary's is shown to be large enough for the segregation energy.", "Fewer than two of the independent searches ended on a form that r²SCAN puts within 0.03 J/m² of this one, so a lower one may well exist.", "This conductor has so few channels that over a quarter find none across the boundary at the same wavevector of this repeat. A boundary with no short repeat may resist quite differently.", "In r²SCAN, PBEsol and LAK: a crystal has few channels. ", "Of the clean boundary. In LAK: the sum over k-points may be over 5% off."]}, "run_times": ["search for the boundary's low forms, on the learned potentials PET-MAD-XS and PET-MAD, 5 runs: 6,799 to 6,890 s each on 32 vCPUs (AMD EPYC, Intel Xeon).", "anneals by molecular dynamics, and relaxations with a learned potential, and not DFT, 3 runs (299 to 311 atoms): 635 to 729 s each on one shared H100.", "r²SCAN relaxation of a form of the boundary, in our DFT code, 22 runs (299 to 305 atoms): 324 to 1,984 s each on 16 vCPUs (AMD EPYC, AMD EPYC 9R45, Intel Xeon, Intel Xeon 6975P-C, Intel Xeon Platinum 8488C).", "r²SCAN single points of the grains' perfect crystals, in our DFT code, 2 runs (3 atoms): 16 to 103 s each on 16 vCPUs (Intel Xeon, Intel Xeon 6975P-C).", "r²SCAN relaxation of a form of the boundary, in our DFT code, 4 runs (311 atoms): 245 to 642 s each on 32 vCPUs (AMD EPYC, AMD EPYC 9755).", "r²SCAN relaxation of the clean boundary, in our DFT code (297 atoms): 146 s on 16 vCPUs (Intel Xeon 6975P-C).", "relaxations of the guest in the perfect crystal's holes, on the learned potential PET-MAD (289 atoms): 172 s on 32 vCPUs (Intel Xeon).", "r²SCAN relaxation of the guest in the perfect crystal, in our DFT code, 3 runs (289 atoms): 18 to 24 s each on one H100.", "r²SCAN single point of the perfect supercell, in our DFT code, 2 runs (288 atoms): 12 to 74 s each on one H100.", "r²SCAN single point of the guest in the perfect crystal, in our DFT code (289 atoms): 95 s on one H100.", "PBEsol relaxation of the bulk, in our DFT code (3 atoms): 36 s on 16 vCPUs (AMD EPYC).", "PBEsol single point of the guest in the perfect crystal, in our DFT code (289 atoms): 56 s on one H100.", "PBEsol single point of the perfect supercell, in our DFT code (288 atoms): 30 s on one H100.", "RPBE relaxation of the bulk, in our DFT code (3 atoms): 35 s on 16 vCPUs (AMD EPYC).", "RPBE single point of the guest in the perfect crystal, in our DFT code (289 atoms): 58 s on one H100.", "RPBE single point of the perfect supercell, in our DFT code (288 atoms): 33 s on one H100.", "r²SCAN single point of the bicrystal with its guests, in our DFT code (305 atoms): 160 s on one H100.", "PBEsol single point of the bicrystal with its guests, in our DFT code (305 atoms): 67 s on one H100.", "PBEsol single points of the grains' perfect crystals, in our DFT code (3 atoms): 12 s on one H200.", "RPBE single point of the bicrystal with its guests, in our DFT code (305 atoms): 80 s on one H100.", "RPBE single points of the grains' perfect crystals, in our DFT code (3 atoms): 14 s on one H200.", "r²SCAN single point of the bicrystal, in our DFT code (297 atoms): 119 s on one H100.", "PBEsol single point of the bicrystal, in our DFT code (297 atoms): 55 s on one H200.", "RPBE single point of the bicrystal, in our DFT code (297 atoms): 58 s on one H200.", "r²SCAN transmission in our DFT code, 3 runs (510 to 514 atoms): 1,468 to 1,663 s each on one H100.", "PBEsol transmission in our DFT code (514 atoms): 509 s on one H100.", "LAK transmission in our DFT code (514 atoms): 1,603 s on one H100.", "PBEsol transmission in our DFT code (510 atoms): 429 s on one H200.", "LAK transmission in our DFT code (510 atoms): 513 s on one H200.", "r²SCAN relaxation of the boundary with its guests taken out again, in our DFT code (297 atoms): 611 s on 16 vCPUs (Intel Xeon 6975P-C)."]}